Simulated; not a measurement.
{"formula": "AuCrGeSe3", "space_group": "Cmcm", "property": "band gap and magnetic moments under pressure", "method": {"name": "r²SCAN, from cells of slightly less and more volume with the shape and atoms relaxed, at 0 K", "program": "dft", "known_error": "In our tests of r²SCAN on nine mostly stiff crystals without moments, the gap's dE/d ln V was on average 1.0 eV from the measured one and its dE/dP 7 meV per GPa, though a soft crystal's error per GPa can be many times that, and those tests say nothing of a magnet's slopes."}, "notes": ["The slopes leave out spin–orbit coupling, which can change them.", "The remaining notes are on the crystal's structure and ground state.", "r²SCAN can choose the wrong magnetic order, or give one to a crystal that really has none."], "caution": "Some of these results are doubtful; see the notes after them.", "structure": {"cell": {"a": 3.75, "b": 13.601, "c": 10.141}, "sites": [["Au", "4c", 0, 0.3287, 0.25], ["Cr", "4a", 0, 0, 0], ["Ge", "4c", 0, 0.6811, 0.25], ["Se", "4c", 0, 0.0467, 0.25], ["Se", "8f", 0, 0.3736, 0.0152]], "relaxed_in": "r²SCAN", "starting_structure": "a calculated one from the Open Quantum Materials Database"}, "values": {"gap_slope_with_pressure_meV_per_GPa": null, "gap_slope_with_log_volume_eV": null, "least_direct_gap_slope_with_log_volume_eV": 3.3, "log_moment_slope_with_log_volume": 0.38, "hydrostatic_bulk_modulus_GPa": 51.9}, "ground_state": {"method": "r²SCAN", "program": "dft", "energy_above_hull_meV_per_atom": 81, "band_gap_eV": 0.47, "band_gap_with_spin_orbit_eV": 0.43, "magnetic_order": "antiferromagnetic"}, "notes_on_the_results": {"notes": ["With 2% less and more volume (steps of 0.02 in ln V), and the shape and atoms relaxed, in the same magnetic order, the pressure changes by +1.08 and −0.99 GPa, which is a bulk modulus of 51.9 GPa. Each 1% of volume changes a by 0.30%, b by 0.60% and c by 0.10%.", "The r²SCAN gap changes by −84 meV when squeezed and by +64 meV when stretched. Those make no single slope. The squeezed side alone gives a dE/d ln V of 4.19 eV and the stretched side 3.21, and neither counts as a result.", "The least direct gap changes by −67 meV when squeezed and by +65 meV when stretched, so its dE/d ln V is 3.30 eV and its dE/dP is −63.7 meV per GPa.", "The integral of the spin density's size, which is 0.61 μB per atom, changes by −0.74% when squeezed and by +0.77% when stretched, so d ln m/d ln V is 0.38.", "The remaining notes are on the crystal's structure and ground state.", "Without a U, the gap in r²SCAN of a compound with moments on an open d shell can be several times too narrow."]}, "run_times": {"this_property": ["r²SCAN relaxation in a fixed cell, 6 runs (24 atoms, 84 k-points, spin-polarised): from 50 s (3 steps) to 3.6 min (5 steps) on 16 vCPUs, summing to 11 min.", "r²SCAN single point with band energies, 3 runs (24 atoms, 84 k-points, bands at 29 k-points, spin-polarised): 24 to 34 s each on 16 vCPUs (AMD EPYC), summing to 88 s.", "Together these used 3.4 vCPU-hours."]}}